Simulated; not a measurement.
{"formula": "FeV4O12", "space_group": "P1", "property": "orbital make-up of the electronic states", "method": {"name": "r²SCAN+U (U = 2.5 eV on Fe and 1 eV on V), with Löwdin's projections of the states", "program": "our DFT code", "known_error": "In our tests on eleven compounds of Cr to Ni, VASP's U, which acts on other orbitals than our DFT code's, gave the d states 1 to 9 points more of the valence edge, in one made the lowest empty state another band's, and moved the d states' centre up by up to 0.4 eV and the anion's p down by up to 0.6 in the five where those were compared, while another choice of orbitals often changes a share by 10 to 60% of itself."}, "notes": ["Our DFT code projects the states on free atoms' orbitals, made orthogonal by Löwdin's method, and our own script averages over energy, so counts and shares are approximate.", "A shell's centre is the mean energy of the middle 80% of its filled states, over all its element's atoms, and its marks are the means around their 10% and 90% points. Its count includes its share of the bonds, so a formally empty shell has one too.", "What a shell has below the lowest energy that is counted, as in the 2s bands of N, O and F, is left out, so its count can be short.", "Energies are from the valence-band top, and states are counted down to −12 eV. A shell may have gaps between its marks, so its centre is a mean and needn't be a level. Weight in a distant band can pull a mark far out, and the centre too.", "The U lowers the filled states of the shell that it acts on and raises the empty ones, so these figures depend on its size.", "The shares of the highest filled and the lowest empty state are means over any states that are degenerate with them. Those within 0.3 eV can differ, since a flatter band nearby can outweigh that state.", "The rest of the states lies in shells that aren't named, such as most elements' outer s, or in no orbital, as between the atoms. Most metals' empty p shells aren't projected on, so their neighbours' counts and shares take in part of that weight.", "The remaining notes are on the crystal's structure and ground state.", "In our tests on oxides, the gap in r²SCAN with a U missed measured ones by 0.5 eV on average, and was about as often too wide as too narrow.", "r²SCAN+U can choose the wrong magnetic order, or give one to a crystal that really has none."], "values": {"filled_shells": {"Fe 3d": {"electrons_per_atom": 5.5, "centre_eV": -5.59, "lower_mark_eV": -6.5, "upper_mark_eV": -1.7}, "V 3d": {"electrons_per_atom": 2.9, "centre_eV": -3.19, "lower_mark_eV": -4.4, "upper_mark_eV": -1.4}, "O 2p": {"electrons_per_atom": 4.7, "centre_eV": -2.26, "lower_mark_eV": -4.2, "upper_mark_eV": -0.5}}, "shares_within_0.3_eV_of_the_valence_band_top_percent": {"O 2p": 92, "Fe 3d": 4, "V 3d": 3, "the rest": 2}, "shares_within_0.3_eV_of_the_conduction_band_bottom_percent": {"O 2p": 92, "V 3d": 6, "the rest": 2}, "shares_of_the_highest_filled_state_percent": {"O 2p": 91, "Fe 3d": 5, "V 3d": 2, "the rest": 2}, "shares_of_the_lowest_empty_state_percent": {"O 2p": 91, "V 3d": 6, "the rest": 3}}, "structure": {"cell": {"a": 5.928, "b": 6.534, "c": 6.576, "alpha": 78.13, "beta": 75.54, "gamma": 76.09}, "sites": [["Fe", "1a", 0, 0, 0], ["V", "1a", 0.0004, 0.5611, 0.8425], ["V", "1a", 0.4724, 0.2769, 0.2828], ["V", "1a", 0.4749, 0.774, 0.6828], ["V", "1a", 0.9473, 0.1603, 0.4636], ["O", "1a", 0.0251, 0.3038, 0.9478], ["O", "1a", 0.0264, 0.9817, 0.298], ["O", "1a", 0.1632, 0.316, 0.4137], ["O", "1a", 0.2757, 0.6103, 0.6787], ["O", "1a", 0.3385, 0.9061, 0.8857], ["O", "1a", 0.47, 0.4679, 0.0849], ["O", "1a", 0.4905, 0.9541, 0.4655], ["O", "1a", 0.6281, 0.0921, 0.1049], ["O", "1a", 0.6698, 0.3215, 0.4233], ["O", "1a", 0.7684, 0.633, 0.7003], ["O", "1a", 0.9203, 0.037, 0.714], ["O", "1a", 0.9436, 0.7039, 0.0376]], "relaxed_in": "r²SCAN+U (U = 2.5 eV on Fe and 1 eV on V)", "starting_structure": "a calculated one from the Materials Project"}, "ground_state": {"method": "r²SCAN+U", "program": "our DFT code", "energy_above_hull_meV_per_atom": 107, "magnetic_order": "antiferromagnetic", "kind_of_order_is_decided_in_this_method": false}, "notes_on_the_results": {"notes": ["The remaining notes are on the crystal's structure and ground state.", "The crystal's relaxation began in space group C2 with 17 atoms in the primitive cell, and didn't keep that symmetry."]}, "run_times": {"this_property": ["Our DFT code, r²SCAN+U single point with density of states (34 atoms, 60 k-points, 450-point k-mesh for the density of states, spin-polarised): 8.3 min on 16 vCPUs (AMD EPYC)."]}}